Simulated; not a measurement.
{"formula": "Mg4Ag5Al", "space_group": "P4/mmm", "property": "optical response and colour of a metal", "method": {"name": "r²SCAN", "program": "dft", "known_error": "In our tests on 21 metals, its reflectance near 633 nm missed the measured one by 4 percentage points in the median, but by 19 to 28 in copper, TiN and AuAl₂, and in an earlier test by 38 in VN."}, "notes": ["The spectrum is that of independent particles, without local fields or spin–orbit coupling. The free electrons' damping isn't calculated, but taken as 0.1 eV. The transitions between bands are smeared by 0.1 eV, and their lifetimes, which would smooth peaks and dips, are left out.", "A reflectance is a flat surface's at normal incidence, and the colour is that of its mirror reflection in daylight. They and ε are means over polarisations. The film is free-standing and has that mean ε, and the sunlight is AM1.5G. The sphere is far smaller than the wavelength, and a value for a range is a mean over photon energy. The dip is the lowest clear local minimum from 390 to 750 nm, and its place is only rough.", "r²SCAN puts the filled d bands of Ag too high, so any transitions from them begin too low, in a true metal by some tenths of an eV.", "The lowest plasmon is taken as the first energy at which ε₁ rises through zero with an ε₂ under 2, or under 5 if that zero is sharp. The strongest peak of energy loss can lie far higher. Over 8 eV ε₁ often grazes zero, so the plasmon can be many eV wide, and another zero could have counted. Its energy hasn't been tested against measurement."], "structure": {"cell": {"a": 3.231, "c": 16.859}, "sites": [["Mg", "2g", 0, 0, 0.1017], ["Mg", "2g", 0, 0, 0.3043], ["Ag", "1c", 0.5, 0.5, 0], ["Ag", "2h", 0.5, 0.5, 0.2037], ["Ag", "2h", 0.5, 0.5, 0.4089], ["Al", "1b", 0, 0, 0.5]], "relaxed_in": "r²SCAN", "starting_structure": "a calculated one from the Alexandria database"}, "values": {"unscreened_plasma_energy_of_free_electrons_eV": 7.6, "least_unscreened_plasma_energy_over_polarisations_eV": 7.25, "polarisation_of_plasmon_and_onset": "none, as they are those of the mean ε", "lowest_plasmon_eV": 8.6, "interband_onset_eV": null, "reflectance_percent": {"450 nm": 80, "550 nm": 75, "633 nm": 67, "650 nm": 66}, "permittivity_at_633_nm": {"ε1": -12, "ε2": 26}, "dip_in_reflectance": {"wavelength_nm": 740, "reflectance_percent": 62}, "interband_ε2": {"0.5 eV": 42, "0.75 eV": 16, "1 eV": 7.4, "1.25 eV": 10, "1.5 eV": 13, "2 eV": 25, "3 eV": 5.4, "5 eV": 2.2}, "plasmonic_quality_−ε1/ε2_at_633_nm": 0.44, "colour_CIELAB": {"L*": 89, "a*": -4, "b*": -4, "C*": 6}, "sunlight_absorbed_by_an_opaque_piece_percent": 22, "daylight_through_a_10_nm_film_percent": 16, "width_of_hyperbolic_range_eV": 0.0, "absorption_of_a_small_sphere_in_water_um2_per_um3": {"400 to 700 nm": 11, "700 to 1350 nm": 4.4}, "mean_interband_ε2_from_800_to_2500_nm": 15}, "ground_state": {"method": "r²SCAN", "program": "dft", "energy_above_hull_meV_per_atom": 18, "magnetic_order": "none"}, "notes_on_the_results": {"notes": ["The free electrons' plasma energy is 7.60 eV (7.8 across c and 7.3 along c). With the transitions between bands, the lowest plasmon lies at 8.60 eV, where the mean ε₁ rises through zero and ε₂, with the free electrons' part, is 1.5.", "Up to 8 eV, the mean ε₂ of the transitions between bands has a local peak of 25 at 2.0 eV. It is already over 1 at 0.3 eV, the lowest energy that is looked at, so no onset is given. A clear window, in which it stays under 1 just above the plasmon, is looked for only where the plasmon lies under 5 eV.", "Between 0.5 and 5 eV, a small sphere of it in water absorbs with its most prominent peak at 4.98 eV, where its cross-section for each volume is 220 μm² per μm³ and ε is −3.1 + 2.3i for the polarisation that absorbs most. The sphere's plasmon needs ε₁ near −3.5 and a small ε₂."]}, "run_times": {"this_property": ["r²SCAN single point with independent-particle optics (10 atoms, 392 k-points, 124 bands, k·p interpolation between the k-points): 94 s on 4 vCPUs (AMD EPYC)."]}}